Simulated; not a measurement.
{"material": "amorphous SiO₂/largely crystalline HfO₂ with an oxide layer of 75% Mg and 25% Y", "family": "dipole layers between amorphous silica and largely crystalline hafnia", "design": {"dopant": "Mg", "codopant": "Y", "share": 25}, "added_cations_1e14_per_cm2": {"Mg": 5.44, "Y": 1.81}, "method": "Learned potentials made this structure. NEP89 quenched the two films, and PET-MAD relaxed them, and then, with every mass set to 25 u, melted the middle of the stack at 5000 K, held it at 3200 K for 4.5 ps, cooled it to 1400 K in 9 ps and then to 100 K, and relaxed it. r²SCAN at 500 eV (PAW, Γ point, dipole correction) then relaxed it for up to 12 steps, towards 0.12 eV/Å. Atoms tagged 0 stayed where the potentials put them, and those tagged 2 moved as one body. The undoped stacks' and crystalline oxides' values were calculated beforehand in the DFT code, with the same PAW files. A threshold shift is the vacuum step of a blank, which is the same stack with a layer of HfO₂, less this stack's.", "check_against_measurements": "This method missed its check: for six elements, differences between mean shifts were 0.32 V off, where 0.25 was allowed and predicting no change gives 0.44. That supports a large change's direction, and not its size. The other quantities are unchecked. Measured with Y alone, in other stacks: −0.14 V for 0.1 nm of its oxide, and −0.22 V for 0.7 nm (Zheng et al., IEEE Transactions on Electron Devices, 2022).", "limits": "There is no silicon channel, gate metal or fixed charge, and the layer was put at the interface by hand. The potentials have no explicit long-range electrostatics. PET-MAD's energies favour large dipoles more than r²SCAN's do, so it probably exaggerates differences between layers. The slab's free faces can set its gap. The melt's height is fixed by an assumed volume for each oxide, which the added thickness mostly repeats.", "note": "This is one small glass. Its step scatters from glass to glass by 0.6 to 1.2 V, depending on the layer, so only the mean of many is a prediction. A state's shares are as the DFT code divides it among the atoms, and another division would give other shares.", "zero_of_the_shifts": "The blank only adds HfO₂ to HfO₂, which should shift nothing, yet its vacuum step lies 0.26 ± 0.05 V from that of the stack with no layer, for an unknown cause. So the zero of these shifts is unsure by about that much, and those from the blank were mostly more negative than the measured ones.", "threshold_shift_of_all_cells_V": {"mean": -0.3, "standard_error": 0.068, "cells": 128, "mean_from_the_stack_with_no_layer": -0.035}, "r2SCAN": {"vacuum_step_hafnia_less_silica_eV": -1.814, "slab_gap_eV": 3.177, "highest_filled_state_shares": {"Si": 0.04, "O": 0.94, "Hf": 0.0, "Mg": 0.02, "Y": 0.0}, "lowest_empty_state_shares": {"Si": 0.0, "O": 0.42, "Hf": 0.58, "Mg": 0.0, "Y": 0.0}, "threshold_shift_V": -0.099, "largest_force_left_eV_per_angstrom": 0.063, "dopants": {"Mg": {"effective_coordination_number": 4.21, "oxygen_bond_angstrom": 2.013, "share_of_its_oxygens_on_Si": 0.82, "share_of_its_oxygens_on_Hf": 0.32}, "Y": {"effective_coordination_number": 6.04, "oxygen_bond_angstrom": 2.324, "share_of_its_oxygens_on_Si": 0.75, "share_of_its_oxygens_on_Hf": 0.5}}, "Si_O_Si_bridges": 37, "oxygens_on_one_Si": 22, "O_O_bonds": 0}, "structure_from_the_learned_potentials": {"cell_angstrom": [10.5, 10.5, 28.0], "elements": "Si Si O O O O Si Si O Si Si Si O O Si O O O O O Si Si Si O Si Si O O Si Si O Si O O O O O Si Si O O O O O O O O O O O Si O Si O O O Si O O O Si O O O O O O O O Si Si O O O O O O O O Hf Hf O Hf Hf O O Hf O O Hf Hf O O O Hf O O O O O O O Hf O O Hf Hf Hf Hf O O Hf Hf O O O Hf Hf O O O O O O Hf O O Hf Hf O O O O Hf O O Hf O O O Hf O Hf O Mg O O Y O Mg Mg O O Mg Mg O O O Y O Mg", "tags": "01010001011101111101010101100000111011110001101110110101101000011001101012222211222222211221121212121111111222211221222111212212121221111122111111111111111111111", "positions_angstrom": [[0.085, 1.847, 6.243], [0.892, 7.928, 9.142], [5.733, 1.923, 8.905], [3.918, 1.658, 11.901], [9.48, 2.924, 5.612], [9.494, 8.159, 6.183], [8.336, 3.964, 6.238], [9.552, 3.409, 14.193], [6.788, 7.422, 5.953], [3.494, 3.146, 11.432], [6.819, 1.88, 10.127], [2.23, 0.171, 15.634], [6.843, 3.628, 5.664], [0.105, 7.453, 14.2], [1.026, 8.729, 14.141], [2.063, 3.612, 11.952], [7.306, 7.392, 13.941], [1.026, 0.962, 11.105], [8.656, 5.58, 6.134], [0.848, 9.683, 12.833], [0.212, 9.227, 6.534], [9.89, 5.47, 10.249], [4.4, 2.756, 8.51], [9.209, 10.474, 11.481], [8.275, 7.118, 6.615], [7.712, 9.911, 11.683], [0.654, 8.748, 10.536], [4.267, 8.167, 5.171], [3.259, 9.254, 5.922], [3.869, 7.798, 8.29], [1.657, 8.867, 5.81], [5.261, 3.991, 5.925], [5.442, 7.11, 12.059], [7.459, 8.576, 11.045], [0.782, 5.992, 19.214], [4.216, 2.88, 5.3], [2.6, 8.424, 14.279], [4.149, 7.891, 11.364], [7.236, 8.894, 14.609], [3.65, 3.304, 9.82], [1.594, 2.156, 5.694], [10.28, 0.24, 6.047], [2.362, 7.375, 8.718], [4.68, 7.901, 9.731], [0.82, 9.796, 15.422], [8.092, 7.309, 8.235], [8.336, 1.752, 9.543], [6.14, 2.564, 13.626], [4.538, 4.16, 12.217], [3.715, 9.208, 7.492], [6.077, 3.717, 12.471], [6.658, 0.63, 11.2], [5.203, 6.975, 5.85], [8.531, 2.691, 15.266], [8.313, 3.641, 7.819], [2.862, 7.014, 11.606], [0.238, 10.073, 11.348], [0.012, 2.103, 7.844], [0.056, 6.527, 9.21], [4.516, 6.73, 7.29], [3.172, 1.799, 5.971], [5.078, 5.465, 5.225], [3.427, 1.845, 7.582], [0.143, 5.489, 11.676], [10.049, 3.81, 9.778], [3.462, 0.288, 5.414], [4.916, 3.97, 7.537], [4.069, 9.432, 11.975], [6.652, 3.209, 11.051], [9.313, 2.744, 8.712], [5.997, 6.532, 13.446], [0.502, 9.185, 8.152], [0.439, 2.639, 14.533], [4.448, 4.12, 21.016], [1.972, 2.365, 22.774], [4.781, 5.87, 22.828], [10.031, 2.362, 22.828], [1.972, 5.867, 22.774], [5.644, 9.262, 14.863], [0.503, 5.926, 15.599], [3.338, 9.367, 21.301], [7.221, 9.368, 22.772], [5.926, 7.616, 22.402], [0.674, 4.112, 22.403], [4.448, 0.618, 21.017], [1.921, 7.617, 20.815], [0.674, 7.613, 22.402], [0.16, 7.386, 17.051], [3.413, 9.945, 16.497], [0.677, 0.613, 22.403], [8.589, 9.366, 21.3], [8.594, 5.319, 19.014], [6.227, 4.338, 16.799], [9.701, 0.614, 21.016], [6.936, 4.176, 18.778], [7.171, 7.613, 20.815], [9.514, 5.034, 14.489], [1.972, 9.365, 22.774], [9.51, 0.625, 17.493], [7.222, 5.868, 22.775], [3.262, 4.089, 16.984], [0.856, 9.402, 18.525], [10.386, 4.362, 18.814], [5.234, 7.551, 17.18], [3.264, 1.62, 18.882], [1.818, 7.513, 18.582], [4.332, 5.574, 17.486], [3.337, 5.869, 21.301], [5.924, 0.616, 22.403], [4.78, 9.366, 22.827], [7.219, 2.365, 22.772], [4.732, 0.991, 17.719], [9.603, 9.096, 17.395], [10.032, 5.864, 22.825], [1.921, 4.116, 20.818], [5.826, 5.818, 18.985], [8.588, 2.363, 21.302], [8.588, 5.864, 21.3], [4.778, 2.369, 22.829], [8.462, 9.348, 19.04], [3.514, 8.945, 19.181], [6.873, 1.067, 16.727], [9.698, 4.112, 21.017], [5.881, 9.976, 18.569], [3.338, 2.368, 21.3], [7.171, 0.615, 20.816], [0.512, 2.481, 19.1], [5.923, 4.117, 22.404], [6.504, 2.705, 15.702], [7.168, 4.118, 20.818], [8.41, 2.576, 19.161], [1.921, 0.618, 20.816], [9.699, 7.615, 21.013], [5.358, 8.057, 19.07], [2.766, 6.916, 16.739], [3.411, 6.224, 19.146], [7.648, 0.767, 18.592], [0.195, 4.306, 16.836], [4.45, 7.618, 21.014], [10.031, 9.364, 22.827], [1.427, 0.882, 18.755], [5.907, 2.299, 18.699], [4.051, 8.069, 15.584], [1.658, 1.369, 16.611], [2.524, 0.305, 12.275], [1.941, 5.175, 14.478], [4.894, 6.46, 14.608], [2.55, 3.182, 15.243], [2.821, 0.778, 14.239], [0.292, 2.884, 11.52], [10.171, 1.907, 16.228], [7.405, 9.993, 13.337], [9.187, 3.316, 12.635], [1.918, 5.606, 12.498], [7.24, 7.142, 9.863], [4.609, 1.968, 15.867], [8.361, 5.747, 10.681], [6.772, 5.079, 13.089], [5.179, 0.432, 13.27], [8.263, 9.023, 15.818], [8.851, 5.49, 12.648]]}, "structure_after_r2SCAN": {"cell_angstrom": [10.5, 10.5, 28.0], "elements": "Si Si O O O O Si Si O Si Si Si O O Si O O O O O Si Si Si O Si Si O O Si Si O Si O O O O O Si Si O O O O O O O O O O O Si O Si O O O Si O O O Si O O O O O O O O Si Si O O O O O O O O Hf Hf O Hf Hf O O Hf O O Hf Hf O O O Hf O O O O O O O Hf O O Hf Hf Hf Hf O O Hf Hf O O O Hf Hf O O O O O O Hf O O Hf Hf O O O O Hf O O Hf O O O Hf O Hf O Mg O O Y O Mg Mg O O Mg Mg O O O Y O Mg", "tags": "01010001011101111101010101100000111011110001101110110101101000011001101012222211222222211221121212121111111222211221222111212212121221111122111111111111111111111", "positions_angstrom": [[0.085, 1.847, 6.243], [0.873, 7.887, 9.098], [5.733, 1.923, 8.905], [4.115, 1.522, 11.845], [9.48, 2.924, 5.612], [9.494, 8.159, 6.183], [8.336, 3.964, 6.238], [9.722, 3.23, 14.141], [6.788, 7.422, 5.953], [3.661, 3.014, 11.456], [6.86, 1.819, 10.079], [2.41, -0.03, 15.448], [6.843, 3.628, 5.664], [0.257, 7.236, 14.045], [1.182, 8.515, 13.996], [2.234, 3.422, 12.056], [7.529, 7.296, 13.712], [1.24, 0.823, 11.025], [8.656, 5.58, 6.134], [0.988, 9.542, 12.761], [0.212, 9.227, 6.534], [9.997, 5.409, 10.217], [4.4, 2.756, 8.51], [9.363, 10.562, 11.503], [8.275, 7.118, 6.615], [7.881, 9.95, 11.648], [0.628, 8.641, 10.516], [4.267, 8.167, 5.171], [3.259, 9.254, 5.922], [3.869, 7.798, 8.29], [1.657, 8.867, 5.81], [5.261, 3.991, 5.925], [5.733, 6.944, 11.762], [7.73, 8.586, 10.972], [1.154, 5.795, 19.01], [4.216, 2.88, 5.3], [2.748, 8.184, 14.119], [4.355, 7.788, 11.289], [7.456, 8.757, 14.479], [3.697, 3.295, 9.855], [1.594, 2.156, 5.694], [10.28, 0.24, 6.047], [2.362, 7.375, 8.718], [4.741, 7.933, 9.664], [1.021, 9.546, 15.322], [8.092, 7.309, 8.235], [8.36, 1.684, 9.463], [6.442, 2.459, 13.589], [4.702, 3.986, 12.305], [3.715, 9.208, 7.492], [6.287, 3.596, 12.449], [6.762, 0.583, 11.163], [5.203, 6.975, 5.85], [8.743, 2.587, 15.295], [8.313, 3.641, 7.819], [3.096, 6.885, 11.551], [0.347, 10.011, 11.316], [0.012, 2.103, 7.844], [0.087, 6.454, 9.122], [4.516, 6.73, 7.29], [3.172, 1.799, 5.971], [5.078, 5.465, 5.225], [3.427, 1.845, 7.582], [0.339, 5.39, 11.592], [10.097, 3.751, 9.77], [3.462, 0.288, 5.414], [4.916, 3.97, 7.537], [4.324, 9.27, 11.995], [6.767, 3.165, 10.978], [9.313, 2.744, 8.712], [6.248, 6.418, 13.2], [0.502, 9.185, 8.152], [0.638, 2.516, 14.488], [4.792, 3.891, 20.755], [2.316, 2.136, 22.513], [5.125, 5.641, 22.567], [10.375, 2.134, 22.568], [2.316, 5.638, 22.514], [5.864, 9.053, 14.796], [0.728, 5.721, 15.465], [3.682, 9.138, 21.04], [7.565, 9.14, 22.512], [6.27, 7.387, 22.142], [1.018, 3.883, 22.142], [4.792, 0.389, 20.756], [2.264, 7.389, 20.554], [1.017, 7.384, 22.141], [0.489, 7.192, 16.881], [3.609, 9.715, 16.289], [1.021, 0.384, 22.143], [8.933, 9.137, 21.04], [8.967, 5.13, 18.809], [6.533, 4.284, 16.557], [10.045, 0.385, 20.755], [7.317, 4.026, 18.496], [7.515, 7.384, 20.554], [9.696, 4.862, 14.432], [2.316, 9.136, 22.513], [9.783, 0.455, 17.198], [7.566, 5.64, 22.514], [3.667, 3.838, 16.506], [1.23, 9.224, 18.27], [10.777, 4.163, 18.695], [5.491, 7.273, 16.922], [3.726, 1.347, 18.605], [2.166, 7.315, 18.336], [4.66, 5.301, 17.219], [3.681, 5.64, 21.04], [6.267, 0.387, 22.142], [5.124, 9.137, 22.567], [7.562, 2.136, 22.512], [5.068, 0.554, 17.357], [9.972, 8.942, 17.108], [10.375, 5.635, 22.565], [2.265, 3.887, 20.557], [6.176, 5.611, 18.793], [8.932, 2.134, 21.041], [8.932, 5.635, 21.04], [5.122, 2.141, 22.568], [8.851, 9.151, 18.784], [3.851, 8.715, 18.917], [7.144, 0.623, 16.422], [10.042, 3.883, 20.756], [6.236, 9.686, 18.364], [3.682, 2.14, 21.04], [7.514, 0.386, 20.556], [0.87, 2.235, 18.695], [6.267, 3.888, 22.143], [6.752, 2.471, 15.697], [7.512, 3.889, 20.557], [8.724, 2.352, 18.916], [2.265, 0.39, 20.555], [10.043, 7.386, 20.753], [5.695, 7.757, 18.811], [3.051, 6.641, 16.526], [3.758, 5.973, 18.902], [8.001, 0.524, 18.271], [0.414, 4.108, 16.716], [4.793, 7.389, 20.753], [10.375, 9.135, 22.567], [1.872, 0.646, 18.494], [6.296, 2.156, 18.032], [4.254, 7.829, 15.348], [1.964, 1.201, 16.41], [2.774, 0.074, 12.087], [2.146, 5.031, 14.322], [5.09, 6.334, 14.296], [2.806, 2.984, 14.783], [2.963, 0.549, 14.043], [0.456, 2.735, 11.472], [10.544, 2.067, 16.388], [7.574, 9.941, 13.296], [9.368, 3.141, 12.587], [2.101, 5.51, 12.396], [7.345, 7.105, 9.922], [4.941, 1.513, 15.485], [8.506, 5.728, 10.719], [7.008, 4.968, 12.97], [5.346, 0.384, 13.374], [8.542, 8.76, 15.642], [9.087, 5.474, 12.654]]}, "run_times": ["melt and quench of 2 cells with the learned potential PET-MAD, 64 runs (161 atoms): 2,203 to 5,291 s each on 4 vCPUs (AMD EPYC, Intel Xeon).", "r²SCAN relaxation, 128 runs (161 atoms): 107 to 1,640 s each on 16 vCPUs (AMD EPYC, Intel Xeon).", "HSE06 single point, 4 runs (161 atoms): 355 to 599 s each on 16 vCPUs (AMD EPYC)."]}